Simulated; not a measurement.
{"film": "amorphous Ga–Zn oxide (Ga:Zn = 5:1)", "defect": "an oxygen vacancy", "method": "Plane-wave PAW DFT in VASP 6.6.1, with the potentials In_d, Ga_d_GW, Zn, O and H, at 450 eV, in a periodic amorphous cell of about 72 metal atoms, made self-consistent at the one k-point (¼, ¼, ¼). Each run begins with a rough one in PBEsol, which in a charged cell gives a BRMIX warning, as it starts from neutral atoms. Every run is a single point at a structure that r²SCAN relaxed in our DFT code, in a cell that a learned potential had quenched. A defect's structure is a minimum from a search about one site. It needn't be the lowest there, nor its charge the stable one. The cell has one defect for about 100 O, and a uniform background cancels any charge. Its O are matched to the perfect film's by the least movement, which also names any vacant site, and a distance from the defect is from the nearest of that site and its H. r²SCAN and LAK are meta-GGAs, and HSE06 is a screened hybrid. A shift is a core electron's binding energy, as XPS sees it, less its element's mean in the perfect cell. An initial-state shift has no hole, and is that of the depth of r²SCAN's 1s level, for the metals too. A shift with the hole comes from the cost in total energy of taking an electron from one atom's O 1s, In 3d, Ga 2p or Zn 2p shell and out of the cell, while the valence electrons relax, without spin, and the atoms and the other core electrons are held. That cost less the 1s level's depth is set against its mean over eight O, or two atoms of that metal, drawn at random from the perfect cell, and the difference is added to the initial-state shift. A defect's cell is aligned with the perfect one on the levels of the half of the atoms that lie furthest from the defect. The atoms described are any hydroxyl's O, the nearest metal to any H on metal and, where electrons are trapped, the nearby metal or pair of metals whose spheres gain most s electrons in r²SCAN. Beside an H, those must also match the metals that hold the electrons in our DFT code. If that leaves no O or no metal, the most changed one is added, which is that within 4 Å whose 1s level the defect moves most, up or down. In, Ga and Zn count as bonded to O within 2.65, 2.35 and 2.5 Å, and to H within 2.45, 2.2 and 2.25, and H to O within 1.3.", "film's_making": "The film is modelled by 8 cubic, periodic and stoichiometric cells of 174 atoms, with no surface and no hydrogen of their own. A learned potential cooled each from a melt, at 10 K/ps from 1,900 to 700 K, at no pressure. r²SCAN relaxed the cells to zero pressure, though a cube keeps a shear stress of about 1 GPa, and aged them: it put a vacancy (neutral, and +2) or a proton at each O, or a hydride beside each metal atom, relaxed, undid that and relaxed again, and kept any form that was over 0.04 eV lower with no O–O or metal–metal bond. A wider search can still find lower ones. A sputtered or ALD film isn't made so, and its structure may differ.", "known_errors": "An initial-state shift can have the wrong sign beside a defect: in our first 450 or so defects, r²SCAN's hole added 0.4 to 1.0 eV at a hydroxyl, and took 0.3 to 1.0 eV from a metal with trapped electrons, 0.2 ± 0.1 from a hydride's metal and 0.1 ± 0.2 from an O beside a vacancy. Beside a charged defect that was alone, with no free carriers, the shifts would be roughly 0.2 eV higher for each positive charge and lower for each negative one, which can be 100% of them, and that isn't added. The few drawn atoms leave the zero of the shifts with a hole unsure by about 0.04 eV, or 8% of a shift of 0.5 eV. In five defects' cells, a cutoff of 600 eV or four k-points moved r²SCAN's shifts by at most 0.01 eV, or 2% of their mean size. Between gases, such shifts were within about 5% of those of PySCF with all electrons, though each metal had only two or three gases. No larger cell was tried, and no second code has repeated a film.", "lab_check": "Against hydroxyls' measured O 1s shifts in eight crystalline hydroxides and oxyhydroxides, r²SCAN's were 14% (0.16 eV) off on average, mostly too small, which passes our bar of 25%. LAK's and HSE06's were 12% off. In amorphous InGaZnO₄, ZnGa₂O₄ and ZnAl₂O₄, seven separations of O 1s from a metal's line, less the same in that metal's own oxide, were 92% (0.23 eV) off in r²SCAN, which misses that bar, though the sources themselves scatter by 0.1 to 0.3 eV. The shifts of metal–metal bonds in GaSe and InSe had the right sign and were 33% too small, but are too few for a test. No shift at a vacancy or a hydride was checked.", "series": "XPS shifts: oxygen vacancies in amorphous Ga–Zn oxide (Ga:Zn = 5:1)", "cell": {"name": "cell 4, site 147", "atoms_with_no_defect": "Ga60 Zn12 O102", "side_Å": 12.78, "film's_density_g/cm³": 5.2}, "charge": "0", "metals_about_the_vacant_site_in_the_perfect_film": "Ga3", "atoms_within_4_Å_of_the_defect_or_described_below,_by_their_numbers_in_this_cell,_xyz_in_Å": "the vacant site: 0.00 0.00 0.00; Ga 9: 0.46 -0.94 -0.62; Ga 26: -1.65 0.12 0.18; O 137: 0.82 0.76 -1.55; O 148: 1.57 -1.56 0.76; O 121: -1.22 1.52 1.29; Ga 52: 0.48 2.09 1.44; O 112: -2.20 1.02 -1.63; O 155: 1.22 -1.97 -2.02; Ga 50: 2.44 1.53 -1.08; O 86: 1.67 0.97 2.40; Ga 49: -0.57 1.20 -2.79; O 141: -1.03 -0.76 -2.96; Zn 68: 2.98 -0.29 1.38; O 104: 1.99 2.64 0.41; Ga 7: 1.02 -2.45 2.23; O 157: -3.42 -0.37 0.81; O 113: 3.50 0.21 -0.43; O 74: 0.06 -1.37 3.38; O 146: -2.92 -1.90 -1.26; Ga 57: -2.84 -0.73 -2.66; Ga 39: -0.16 -2.32 -3.23", "about_this_form": ["The film doesn't go back once this defect is undone, so its changes include a lasting rearrangement."], "atoms": [{"line": "O 1s of atom 121", "is": "the most changed O within 4 Å", "neighbours_(and_how_many_O_each_metal_has)": "Ga at 1.80 Å (4 O), Ga at 1.84 Å (3 O)", "from_the_defect_Å": 2.34, "in_the_perfect_film": "Ga at 1.83 Å (4 O), Ga at 1.87 Å (4 O), Ga at 1.99 Å (5 O)", "moved_from_there_Å": 0.35, "initial-state_shift_in_r²SCAN_eV": -0.55, "of_which_the_change_from_the_perfect_film_eV": -0.62, "shift_with_the_hole_eV": {"r²SCAN": -0.81, "LAK": -0.79, "HSE06": -0.84}}, {"line": "Ga 2p of atom 26", "is": "a metal with a share of the trapped electrons", "neighbours": "O at 1.84, 1.93 and 2.10 Å; nearest metal Ga at 2.49 Å", "from_the_defect_Å": 1.67, "in_the_perfect_film": "O at 1.83, 1.87, 1.89 and 1.89 Å; nearest metal Ga at 2.76 Å", "moved_from_there_Å": 0.49, "s_electrons_gained_in_r²SCAN": 0.12, "initial-state_shift_in_r²SCAN_eV": 0.21, "of_which_the_change_from_the_perfect_film_eV": -0.45, "shift_with_the_hole_eV": {"r²SCAN": -0.22, "LAK": -0.21, "HSE06": -0.25}}, {"line": "Ga 2p of atom 9", "is": "a metal with a share of the trapped electrons", "neighbours": "O at 1.88, 1.90 and 1.97 Å; nearest metal Ga at 2.49 Å", "from_the_defect_Å": 1.21, "in_the_perfect_film": "O at 1.81, 1.83, 1.88 and 1.90 Å; nearest metal Zn at 2.84 Å", "moved_from_there_Å": 1.01, "s_electrons_gained_in_r²SCAN": 0.08, "initial-state_shift_in_r²SCAN_eV": 0.16, "of_which_the_change_from_the_perfect_film_eV": 0.15, "shift_with_the_hole_eV": {"r²SCAN": -0.27, "LAK": -0.26, "HSE06": -0.29}}], "other_atoms_within_4_Å": {"columns": "the atom (and its neighbours), its distance from the defect in Å, its initial-state shift in r²SCAN, and the change in that from the perfect film, in eV", "rows": ["O 137 (Ga3) 1.91 0.08 0.33", "O 148 (Ga2Zn) 2.34 -0.19 0.00", "Ga 52 (4 O) 2.58 -0.07 -0.21", "O 112 (Ga4) 2.93 0.72 -0.19", "O 155 (Ga3) 3.08 0.00 -0.03", "Ga 50 (4 O) 3.08 -0.04 0.00", "O 86 (Ga2Zn2) 3.08 -0.18 -0.53", "Ga 49 (5 O) 3.09 0.09 0.09", "O 141 (Ga3) 3.22 -0.31 -0.09", "Zn 68 (5 O) 3.30 -0.01 -0.24", "O 104 (Ga3Zn, was Ga3) 3.33 0.26 -0.01", "Ga 7 (4 O) 3.47 -0.56 0.00", "O 157 (Ga3) 3.53 0.54 0.10", "O 113 (Ga2Zn) 3.53 -0.64 -0.61", "O 74 (Ga2Zn) 3.65 -0.33 -0.16", "O 146 (Ga3) 3.70 -0.26 0.04", "Ga 57 (5 O) 3.96 0.09 -0.18", "Ga 39 (4 O) 3.98 -0.06 0.10"]}, "initial-state_shifts_in_r²SCAN_of_the_cell's_101_O": {"mean_change_from_the_perfect_film_of_the_12_within_4_Å_eV": -0.15, "greatest_eV": {"here": 0.82, "at_the_same_sites_in_the_perfect_film": 0.96}, "number_over_+0.8_eV": {"here": 1, "at_the_same_sites_in_the_perfect_film": 2}}, "mean_seconds_for_one_hole_on_16_vCPUs,_with_the_last_two_starting_from_r²SCAN's_orbitals": {"the start in PBEsol": 275, "r²SCAN": 380, "LAK": 396, "HSE06": 3171}, "run_times": ["r²SCAN ground state, with core levels and field gradients, in VASP, 2 runs (173 to 174 atoms): 527 to 567 s each on 16 vCPUs (Intel Xeon).", "single points with a core hole in r²SCAN, then LAK, then HSE06, in VASP, 3 runs (173 atoms): 3,838 to 4,733 s each on 16 vCPUs (AMD EPYC).", "LAK ground state, with core levels and field gradients, in VASP (173 atoms): 763 s on 16 vCPUs (AMD EPYC).", "HSE06 ground state, with core levels and field gradients, in VASP (173 atoms): 4,126 s on 16 vCPUs (AMD EPYC)."]}